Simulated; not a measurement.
{"formula": "Cd3Se2S", "space_group": "Cc", "property": "point defect", "of": {"defect": "Dy on Cd's site", "site": ["Cd", "4a", 0, 0.0779, 0]}, "method": {"name": "r²SCAN+rVV10 supercell at one k-point, searched from several starting structures in PBEsol, corrected for its size, and set against HSE06's band edges, with the 4f electrons of Dy held in the core, as many as Dy³⁺ has", "program": "VASP 6.6.1, with our DFT code for the band edges and the permittivity, and pydefect 0.10.1 for the correction", "known_error": "This sort of defect wasn't checked systematically, but donors' levels deeper than 0.1 eV were 0.4 eV from measured ones on average, and anion vacancies' 0.6 eV; any level at which the 4f shell of Dy gains or loses an electron is missing, and so is any charge that needs one; formation energies were 0.5 eV off for Schottky and Frenkel pairs, nearly all in halides, and a like calculation of neutral oxygen vacancies was 0.8 eV off."}, "notes": ["Only the nearest neighbours are listed, so longer bonds may be left out.", "The remaining notes are on the crystal's structure and ground state.", "The gap in r²SCAN+rVV10 is typically 20 to 30% too narrow, by our tests."], "caution": "Some of these results are doubtful; see the notes after them.", "structure": {"cell": {"a": 7.366, "b": 12.766, "c": 7.362, "beta": 109.42}, "sites": [["Cd", "4a", 0, 0.0779, 0], ["Cd", "4a", 0.0025, 0.2439, 0.5121], ["Cd", "4a", 0.0154, 0.4163, 0.0131], ["Se", "4a", 0.3802, 0.084, 0.1332], ["Se", "4a", 0.3814, 0.2524, 0.6327], ["S", "4a", 0.3809, 0.4185, 0.1338]], "relaxed_in": "r²SCAN+rVV10", "starting_structure": "a calculated one from the Alexandria database"}, "values": {"host_band_gap_eV": 1.69, "stable_charges": [1, 0], "transition_levels": [{"charges": "+1/0", "above_valence_band_eV": 1.67, "below_conduction_band_eV": 0.02, "kind": "shallow donor"}], "formation_energy_with_fermi_level_at_valence_band_top_eV": {"+1": -0.25, "0": 1.42}, "formation_energy_with_fermi_level_in_mid_gap_eV": 0.6, "growth_for_these_energies": {"favours_the_defect": "most", "chemical_potentials_from_elements_at_0_K_eV": {"Dy": -3.75, "Cd": 0.0}, "in_equilibrium_with": ["elemental Cd", "solid CdSe from the Materials Project", "solid Dy₂S₃ from the Materials Project"]}}, "ground_state": {"method": "r²SCAN+rVV10", "program": "our DFT code", "energy_above_hull_meV_per_atom": 3, "magnetic_order": "none"}, "notes_on_the_results": {"notes": ["Charges from +1 to −1 were calculated, in a supercell of 48 atoms whose images lie 11.2 Å apart. There, at one mean-value k-point, away from Γ, VASP relaxed ten defect structures with PBEsol, and then, with r²SCAN+rVV10, the best at each charge that the defect held. A relaxation stops, often at its first step in the second functional, once it is predicted to gain under 4 meV more in the first or 8 meV in the second, and that gain is counted. One that runs out of steps may have up to 50 meV left. The size correction (after Kumagai and Oba) uses a static permittivity of 9.6. Of three sites it is on the one that is lowest at a charge of +1, by 0.12 and 0.14 eV in PBEsol. Its other charges were started only there, and on another site its levels may differ.", "Aligned by the mean electrostatic potential, HSE06's valence-band top lies 0.29 eV below r²SCAN+rVV10's, and its conduction-band bottom 0.25 eV above r²SCAN+rVV10's, whose gap is 1.14 eV with the supercell's settings. Unless it is said below, a deep level stays put while those edges move, so its depth changes by that edge's shift.", "The level (+1/0) is shallow: no deeper state of its electron was found by a search that began in PBEsol, and a hydrogen-like model with a calculated band mass of 0.13 free-electron masses binds it by roughly 0.019 eV.", "At a charge of +1, it has 2 S at 2.60 Å and 2 Se at 2.72 Å, where Cd had 2 S at 2.54 Å and 2 Se at 2.64 Å.", "These energies put the crystal 3 meV per atom above its competing phases of other formulas, which is within the functional's error, so it is taken as level with them, which narrows the chemical potentials' range or fixes them.", "The 4f electrons of Dy are held in the core, so any band edge, level or trapping that they would bring is left out. At a charge of −1 the extra electrons spread widely from each of the search's usual starting structures that settled in PBEsol, whose conduction band lies too low. So four distorted starting structures were relaxed again at a k-point where that band lies 0.69 eV higher. None gave a settled structure with those electrons localised in the gap. A DX centre isn't ruled out.", "With the Fermi level less than 0.25 eV above the valence-band top its energy is below zero, so it would form until it had pushed the Fermi level back."]}, "run_times": {"this_property": ["Our DFT code, r²SCAN single point, 2 runs (12 atoms): 14 s (3×3×3 k-mesh) and 37 s (5×5×5 k-mesh) on 4 vCPUs (AMD EPYC).", "Our DFT code, r²SCAN single point with band energies (12 atoms, 3×3×3 k-mesh, bands at 78 k-points): 16 s on 16 vCPUs (AMD EPYC).", "Our DFT code, r²SCAN single point with band energies, 2 runs (12 atoms): 17 s (4×4×4 k-mesh, bands at 4 k-points) and 18 s (3×3×3 k-mesh, bands at 11 k-points) on 4 vCPUs (AMD EPYC).", "Our DFT code, HSE06 single point with band energies (12 atoms, 60 k-points, bands at 1 k-point): 3.4 min on 16 vCPUs (AMD EPYC).", "Our DFT code, r²SCAN DFPT Γ-point phonons, permittivity and Born charges with their ground state (12 atoms, 80 k-points, 6×6×6 k-mesh for the density and further k-points of its own for the field's response): 5.8 min on 16 vCPUs (AMD EPYC).", "pydefect, finite-size charge corrections, 9 runs: 2 to 3 s each on 4 vCPUs, summing to 20 s.", "Its runs, timed or not, include those on the perfect crystal, and any on an element, but not those behind its hull of competing phases."]}}